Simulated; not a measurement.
{"formula": "CdZnSeS", "space_group": "P3m1", "property": "piezoelectric response", "method": {"name": "r²SCAN, from the Berry phases and stresses of strained cells, the Born charges and the vibrations at Γ, at 0 K", "program": "dft", "known_error": "In our tests of r²SCAN on three crystals like wurtzite, d₃₃ was 2 to 20% from the measured one, and a soft crystal's coefficients, or those whose electrons' and atoms' parts largely cancel, can be much further off."}, "notes": ["The coefficients are the independent ones of one domain, in Voigt's notation, with x along a and y in the plane of a and b. e is for a held strain, and d for a free crystal. Both change sign in the inverted crystal.", "The remaining notes are on the crystal's structure and ground state.", "The gap in r²SCAN is typically 20 to 30% too narrow, by our tests."], "structure": {"cell": {"a": 4.041, "c": 6.775}, "sites": [["Cd", "1a", 0, 0, 0], ["Zn", "1b", "1/3", "2/3", 0.4721], ["Se", "1b", "1/3", "2/3", 0.833], ["S", "1a", 0, 0, 0.3733]], "relaxed_in": "r²SCAN", "starting_structure": "a calculated one from the Materials Project"}, "values": {"largest_longitudinal_e_C_per_m2": 0.33, "largest_longitudinal_d_pC_per_N": 8.5, "largest_shear_d_pC_per_N": 15.9, "size_of_hydrostatic_d_pC_per_N": 0.6, "largest_longitudinal_g_mV_m_per_N": 94.1, "largest_thickness_coupling_k2_percent": 1.5, "largest_shear_thickness_coupling_k2_percent": 4.5, "largest_clamped_film_e31f_C_per_m2": 0.44, "largest_harvesting_figure_GPa": 2.2, "e_C_per_m2": {"e15": -0.12, "e22": 0.28, "e31": -0.1, "e33": 0.16}, "d_pC_per_N": {"d15": -7.2, "d22": 7.1, "d31": -1.5, "d33": 2.3}, "elastic_constants_GPa": {"C11": 84.8, "C12": 45.1, "C13": 41.3, "C33": 120, "C44": 18.2, "C14": -0.6}}, "ground_state": {"method": "r²SCAN", "program": "dft", "energy_above_hull_meV_per_atom": 87, "magnetic_order": "none"}, "notes_on_the_results": {"notes": ["The longitudinal e is largest in size along (x, y, z) = (0.00, −0.96, 0.28), at −0.33 C/m². Of that, +0.21 comes from the electrons with the atoms held, and −0.54 from the atoms' shifts, to which the vibration at 183 cm⁻¹ (62% Se and 37% Cd, by kinetic energy) gives −0.60.", "A plate's most nearly longitudinal thickness vibration has a coupling k² of up to 1.5%, with the plate's normal along (x, y, z) = (0.00, −0.96, 0.29). Along it, the static permittivity with the cell held is 9.7, and the stiffness against stretching is 83 GPa. A shear thickness vibration's k² is up to 4.5%, with the normal along (x, y, z) = (0.45, 0.86, 0.23). Its motion is along (x, y, z) = (0.78, −0.50, 0.39), with an e of 0.28 C/m² in size and a stiffness at zero field of 19.6 GPa. The static permittivity along that normal is 9.7.", "In a film that its substrate holds in the plane, the transverse coefficient e₃₁,f, which is the charge on its faces for a stretch in the plane, is up to 0.44 C/m² in size, with the film's normal along (x, y, z) = (0.00, −1.00, 0.09). With that normal, e₃₁,f is +0.44 C/m² for a stretch along (x, y, z) = (1.00, 0.00, 0.00), against +0.21 for one across that. Of the +0.44, +0.09 comes from the electrons with the atoms held, and +0.35 from the atoms' shifts, to which the vibration at 183 cm⁻¹ (62% Se and 37% Cd, by kinetic energy) gives +0.75. The harvesting figure e₃₁,f²/ε is up to 2.2 GPa, with the normal along (x, y, z) = (0.00, −0.99, 0.10), where the film's relative permittivity is 9.9.", "In size, the largest longitudinal d is 8.5 pC/N, along (x, y, z) = (0.00, −0.96, 0.29). The largest voltage coefficient g of a plate with electrodes on its faces, which is d over the free crystal's permittivity, both along its normal, is 94.1 mV m/N, along (x, y, z) = (0.00, −0.96, 0.30). The largest shear coefficient of any cut is 15.9 pC/N in size, with the field along a, and the shear in a plane that contains the field. The hydrostatic coefficient, which is the polarisation that an equal pressure on all sides gives, is 0.6 pC/N in size. For a field along the polar axis, in whichever sense gives the larger result, the least of the three principal strain coefficients is −1.5 pC/N."]}, "run_times": {"this_property": ["r²SCAN DFPT Γ-point phonons, permittivity and Born charges with their ground state (4 atoms, 288 k-points, 1,125-point k-mesh for the density and further k-points of its own for the field's response): 34 s on 16 vCPUs (AMD EPYC).", "r²SCAN single point with Berry-phase polarisation, 5 runs (4 atoms, 320 k-points): 9 to 14 s each on 4 vCPUs (AMD EPYC), summing to 65 s.", "Together these used 13 vCPU-minutes."]}}